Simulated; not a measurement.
{"formula": "Mg3NiRh2In3", "space_group": "P-62m", "property": "Bader charges", "method": {"name": "r²SCAN, with Bader's analysis of the density", "program": "our DFT code", "known_error": "In our tests on over 100 crystals, our DFT code's and VASP's mean charges of an element differed by 0.01 e in the median, and by about 0.3 e at most, in perchlorates, where our DFT code's match a calculation with all the electrons."}, "notes": ["A Bader charge is not an oxidation state: in a salt it's usually smaller, and in an alloy it also counts how the atoms share the space.", "Our own script averages the atoms' charges, and gives any maximum of the density on a bond between two like atoms of a non-metal or metalloid to those atoms.", "Electrons between the atoms, as in an electride, count as an atom's unless the density has a maximum there."], "structure": {"cell": {"a": 7.583, "c": 3.14}, "sites": [["Mg", "3f", 0.3891, 0, 0], ["Ni", "1a", 0, 0, 0], ["Rh", "2d", "1/3", "2/3", 0.5], ["In", "3g", 0.7212, 0, 0.5]], "relaxed_in": "r²SCAN", "starting_structure": "a calculated one from the Alexandria database"}, "values": {"mean_charges_e": {"Mg": 1.58, "Ni": -0.81, "Rh": -1.72, "In": -0.16}, "mean_basin_volumes_Å3": {"Mg": 6.0, "Ni": 17.4, "Rh": 27.2, "In": 22.2}}, "ground_state": {"method": "r²SCAN", "program": "our DFT code", "energy_above_hull_meV_per_atom": 75, "magnetic_order": "none"}, "run_times": {"this_property": ["Our DFT code, r²SCAN single point with Bader charges (9 atoms, 784 k-points): 39 s on 4 vCPUs (AMD EPYC)."]}}